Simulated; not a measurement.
{"formula": "RbCuMgSe2", "space_group": "Cmme", "property": "orbital make-up of the electronic states", "method": {"name": "r²SCAN+rVV10, with Löwdin's projections of the states", "program": "our DFT code", "known_error": "In our tests on 61 crystals, our DFT code and VASP agreed within 0.05 eV on a centre and 1 point on a share nine times in ten, but another choice of orbitals often changes a share by 10 to 60% of itself, and typically moves a centre by 0.1 eV, or by 0.3 for an early metal's d and 0.7 for a metal's p."}, "notes": ["Our DFT code projects the states on free atoms' orbitals, made orthogonal by Löwdin's method, and our own script averages over energy, so counts and shares are approximate.", "A shell's centre is the mean energy of the middle 80% of its filled states, over all its element's atoms, and its marks are the means around their 10% and 90% points. Its count includes its share of the bonds, so a formally empty shell has one too.", "Energies are from the valence-band top, and states are counted down to −12 eV, or −17 for Rb 4p and Se 4p. A shell may have gaps between its marks, so its centre is a mean and needn't be a level. Weight in a distant band can pull a mark far out, and the centre too.", "The shares of the highest filled and the lowest empty state are means over any states that are degenerate with them. Those within 0.3 eV can differ, since a flatter band nearby can outweigh that state.", "These states are calculated without spin–orbit coupling, which would split Rb 4p and Se 4p.", "The remaining notes are on the crystal's structure and ground state.", "r²SCAN+rVV10 puts Cu's and Ag's filled d levels too high, so such a compound's gap is typically 0.6 to 1.1 eV too narrow, and can close."], "caution": "Some of these results are doubtful; see the notes after them.", "values": {"filled_shells": {"Rb 4p": {"electrons_per_atom": 6.0, "centre_eV": -11.01, "lower_mark_eV": -11.1, "upper_mark_eV": -10.9}, "Cu 3d": {"electrons_per_atom": 9.8, "centre_eV": -1.31, "lower_mark_eV": -2.8, "upper_mark_eV": -0.5}, "Se 4p": {"electrons_per_atom": 5.2, "centre_eV": -2.29, "lower_mark_eV": -3.9, "upper_mark_eV": -0.6}}, "shares_within_0.3_eV_of_the_valence_band_top_percent": {"Cu 3d": 57, "Se 4p": 33, "the rest": 10}, "shares_within_0.3_eV_of_the_conduction_band_bottom_percent": {"Se 4p": 6, "Cu 3d": 1, "the rest": 94}, "shares_of_the_highest_filled_state_percent": {"Cu 3d": 62, "Se 4p": 23, "the rest": 15}, "shares_of_the_lowest_empty_state_percent": {"Se 4p": 4, "the rest": 96}}, "structure": {"cell": {"a": 6.329, "b": 14.227, "c": 5.861}, "sites": [["Rb", "4g", 0, 0.25, 0.2308], ["Cu", "4c", 0, 0, 0], ["Mg", "4b", 0.25, 0, 0.5], ["Se", "8m", 0, 0.1109, 0.7241]], "relaxed_in": "r²SCAN+rVV10", "starting_structure": "a calculated one from the Alexandria database"}, "ground_state": {"method": "r²SCAN+rVV10", "program": "our DFT code", "energy_above_hull_meV_per_atom": 39, "magnetic_order": "none"}, "notes_on_the_results": {"notes": ["The highest energy at which Rb 4p holds most of the states is −10.87 eV, and the next band begins 6.65 eV above that.", "The rest of the states lies in shells that aren't named, such as most elements' outer s, or in no orbital, as between the atoms. At the conduction-band bottom it is so large that the named shells are a poor description. Most metals' empty p shells aren't projected on, so their neighbours' counts and shares take in part of that weight."]}, "run_times": {"this_property": ["Our DFT code, r²SCAN+rVV10 single point with density of states (10 atoms, 5×5×5 k-mesh, 10×10×10 k-mesh for the density of states): 37 s on 16 vCPUs (Intel Xeon)."]}}